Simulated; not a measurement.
{"formula": "Lu4Ir7Ge6", "space_group": "Im-3m", "property": "Mössbauer parameters", "of": {"nucleus": "193Ir"}, "method": {"name": "r²SCAN", "program": "dft", "known_error": "These runs use's own PAW data, which differ from the ground state's."}, "notes": ["Spin–orbit coupling is left out, which can move the gradients at and beside Lu and Ir. In our tests it moved some heavy elements' by next to nothing, and Bi's in Bi₂Se₃ by over half."], "values": {"sites": {"Ir1": {"isomer_shift_mm_per_s": -0.83, "quadrupole_splitting_mm_per_s": 0}, "Ir2": {"isomer_shift_mm_per_s": -0.14, "quadrupole_splitting_mm_per_s": 0.82, "Vzz_1e21_V_per_m2": 5.29, "asymmetry": 0, "Vzz_axis": "along ⟨100⟩"}}, "mean_isomer_shift_mm_per_s": -0.24}, "structure": {"cell": {"a": 8.272}, "sites": [["Lu", "8c", 0.25, 0.25, 0.25], ["Ir", "2a", 0, 0, 0], ["Ir", "12d", 0.25, 0, 0.5], ["Ge", "12e", 0.3166, 0, 0]], "relaxed_in": "r²SCAN", "starting_structure": "a calculated one from the Open Quantum Materials Database"}, "ground_state": {"method": "r²SCAN", "program": "dft", "energy_above_hull_meV_per_atom": 0, "magnetic_order": "none"}, "notes_on_the_results": {"notes": ["The parameters are for atoms at rest. Velocities are for the γ ray of 73 keV. The splitting has the sign of eQVzz, for the ground level's tabulated quadrupole moment Q of +751 mb (Stone, IAEA, INDC(NDS)-0833, 2021). A site's number counts its element's sites in the structure's order.", "By Löwdin's projections in the DFT code, Ir1's d orbitals hold 8.01 electrons; Ir2's d orbitals hold 8.05 electrons, and dxy + dx²−y² − (dxz + dyz)/2 − dz² is +0.17, with z along the axis of Vzz. These counts move charge from anions to cations, so they compare only between sites with like neighbours, and to about 0.03 electron. A positive imbalance makes Vzz more positive, but uneven p orbitals, which aren't counted, often outweigh it.", "The isomer shift is against Ir metal, from the density at the nucleus by a straight line that is fitted to the measured shifts of 7 sites. So few sites make the known error itself unsure, and five of them are complex ions, which we calculated in salts of our own choice."]}, "run_times": {"this_property": ["r²SCAN single point with electric field gradients (17 atoms, 9×9×9 k-mesh): 74 s on 4 vCPUs (Intel Xeon).", "r²SCAN single point with electric field gradients on a coarser k-mesh as a check (17 atoms, 7×7×7 k-mesh): 38 s on 4 vCPUs (Intel Xeon).", "r²SCAN single point (17 atoms, 7×7×7 k-mesh): 42 s on 4 vCPUs (AMD EPYC).", "Together these used 10 vCPU-minutes."]}}